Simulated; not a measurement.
{"material": "amorphous Al₀.₈Hf₀.₂O₁.₆ on monolayer MoSe₂", "family": "amorphous insulators on monolayer channels", "design": {"channel": "MoSe2", "host": "Al", "guest": "Hf", "share": 0.2, "nitrogen": 0}, "what": "one periodic stack of amorphous Al₀.₈Hf₀.₂O₁.₆ and monolayer MoSe₂, with two interfaces", "formula": "Al44Hf11Mo12H8O92Se24", "method": "A stack is periodic, with one perfect trigonal prismatic sheet of 12 formula units between the two faces of a film of the insulator. The film was melted and quenched alone by the learned potential PET-MAD, with every mass set to 25 u, and four hydrogens on each face, which extra anions balance (two H₂O in an oxide). Restraints kept it within 21 Å, the anions apart, and each hydrogen on an anion near its face. That potential, with D3's dispersion, laid the sheet on the film and set the stack's height. Then r²SCAN+rVV10 relaxed its atoms for up to about eight steps at Γ, and r²SCAN at one other k-point lined up the sheet and the film's middle by the potentials at their atoms. The insulator's edges are medians over 6 cells of the glass alone, which PET-MAD quenched and r²SCAN relaxed. They are from PBE0 with 1/ε∞ of exact exchange, in one snapshot of PET-MAD's zero-point and 300 K vibrations. The sheet is cut from the 2H crystal, as r²SCAN+rVV10 relaxes that. Its edges are the free sheet's in HSE06, each moved as spin–orbit coupling moves r²SCAN's. The code is our DFT code, but for the crystal, the spin–orbit shifts and the glass's ε∞, which are VASP's.", "check_against_measurements": {"summary": "This method failed its check, against 20 barriers for holes by photoemission on MoS₂ and WS₂ of one or more layers. A change of insulator was 1.31 eV off (root mean square), where 0.5 was allowed and predicting no change gives 1.28. The values were 1.0 eV off, and the worst, one each of TiO₂ and ZnO, 2.5 eV. Three changes of channel on silica were 0.95 eV off, against 0.57. Six conduction edges by internal photoemission were from 0.4 eV too low to 1.4 eV too high. These figures are from before hydrogen was tethered to the anions in the melt. The channel's gap, which the barrier for electrons subtracts, is unchecked, as are the density, the permittivity and the bonds.", "properties": {}}, "caveats": ["The barriers rest on the dipoles of the film's faces, which the potential and the assumed amount of hydrogen set, and the standard errors leave that out. The potential feels no long-range field, and nothing keeps a film unpolarised. So a stack's barriers are for the film's middle, between faces whose own can differ by 2 eV. An insulator that is grown on a sheet may meet it quite differently, and its screening of the sheet's gap isn't included.", "A stack has a gap if r²SCAN gives it over 0.3 eV at its one k-point. The others are averaged in, and the mean is unsound if they are the majority.", "By our own rule, a cell is partly crystallised if its cations' strongest Bragg peak is over half a perfect crystal's. Glassy ones have 0.15 to 0.4 of it, and some lie between.", "The hybrid's gaps of these glasses can miss those of real films by about 2 eV either way. Silica's is 9.9 eV against a measured 8.9 (Afanas'ev and Stesmans, 2000).", "The quick quench leaves defects in some films, such as molecules of water, or silicon with under four anions."], "this_stack": {"electron_barrier_ev": 1.842, "hole_barrier_ev": 3.436, "r2scan_gap_at_one_k_point_ev": 1.992}, "mean_of_all_stacks": {"electron_barrier_ev": 2.006, "hole_barrier_ev": 3.273, "percent_with_a_gap": 100.0}, "partly_crystallised": false, "strongest_bragg_peak_of_the_cations": 0.209, "closest_pair_across_without_hydrogen": {"atoms": "Se–O", "angstrom": 2.8}, "hydrogens_on_no_anion": 0, "oxygens_with_two_or_more_hydrogens": 0, "quench_ps": 13.8, "structure_from_learned_potential": {"lattice_angstrom": [[11.46, 0.0, 0.0], [-5.73, 9.924, 0.0], [0.0, 0.0, 26.399]], "sites_fractional": [["Mo", 0.1556, 0.6563, 0.0622], ["Se", 0.8229, 0.3249, 0.9989], ["Se", 0.8208, 0.3206, 0.1244], ["Mo", 0.3224, 0.9901, 0.0611], ["Se", 0.9859, 0.6544, 0.0018], ["Se", 0.9884, 0.6568, 0.1251], ["Mo", 0.1562, 0.1573, 0.0609], ["Se", 0.8233, 0.822, 0.9981], ["Se", 0.8211, 0.8237, 0.1237], ["Mo", 0.3221, 0.4899, 0.061], ["Se", 0.9906, 0.1587, 0.9982], ["Se", 0.9887, 0.1558, 0.1234], ["Mo", 0.4896, 0.8227, 0.0608], ["Se", 0.1549, 0.4913, 0.9988], ["Se", 0.1558, 0.4896, 0.1242], ["Mo", 0.4886, 0.3245, 0.0603], ["Se", 0.1549, 0.9887, 0.9986], ["Se", 0.1567, 0.9914, 0.1241], ["Mo", 0.6554, 0.656, 0.0609], ["Se", 0.3214, 0.3237, 0.9978], ["Se", 0.3224, 0.3235, 0.1234], ["Mo", 0.8236, 0.9898, 0.0601], ["Se", 0.4887, 0.6558, 0.998], ["Se", 0.489, 0.6564, 0.1234], ["Mo", 0.6558, 0.1566, 0.0606], ["Se", 0.3213, 0.8218, 0.9989], ["Se", 0.3241, 0.8245, 0.1239], ["Mo", 0.8195, 0.4882, 0.0627], ["Se", 0.4885, 0.1563, 0.9979], ["Se", 0.4887, 0.1585, 0.1223], ["Mo", 0.9883, 0.8234, 0.0621], ["Se", 0.6567, 0.4901, 0.9982], ["Se", 0.6527, 0.4894, 0.1243], ["Mo", 0.989, 0.3235, 0.0615], ["Se", 0.6557, 0.9896, 0.9978], ["Se", 0.6577, 0.9894, 0.1221], ["Al", 0.1522, 0.9211, 0.5781], ["O", 0.282, 0.6906, 0.5224], ["Al", 0.8456, 0.4344, 0.7459], ["O", 0.2347, 0.5652, 0.6227], ["Al", 0.3526, 0.6322, 0.6731], ["Al", 0.939, 0.9465, 0.6423], ["O", 0.8517, 0.1728, 0.3946], ["O", 0.3836, 0.1006, 0.7601], ["Al", 0.2005, 0.6705, 0.5842], ["Al", 0.6893, 0.8258, 0.3421], ["O", 0.5069, 0.3895, 0.5879], ["Al", 0.3759, 0.6688, 0.7914], ["Hf", 0.8005, 0.7279, 0.5542], ["Al", 0.8999, 0.9353, 0.4414], ["O", 0.3418, 0.2323, 0.6905], ["O", 0.1333, 0.0258, 0.7793], ["O", 0.2639, 0.1672, 0.3595], ["O", 0.037, 0.707, 0.8059], ["O", 0.7593, 0.4774, 0.7936], ["O", 0.259, 0.675, 0.3304], ["O", 0.8238, 0.9314, 0.3045], ["O", 0.0609, 0.508, 0.5529], ["Al", 0.9059, 0.6359, 0.4286], ["O", 0.5131, 0.3989, 0.373], ["O", 0.1031, 0.7412, 0.608], ["O", 0.5357, 0.0299, 0.2137], ["O", 0.2916, 0.4412, 0.3335], ["O", 0.7331, 0.5894, 0.4129], ["O", 0.6844, 0.3871, 0.5013], ["O", 0.1192, 0.7057, 0.909], ["O", 0.7442, 0.252, 0.7831], ["O", 0.853, 0.6608, 0.8827], ["O", 0.2209, 0.4894, 0.2543], ["Al", 0.5922, 0.6543, 0.6592], ["O", 0.9743, 0.8096, 0.4469], ["O", 0.681, 0.7234, 0.6022], ["O", 0.4446, 0.3849, 0.7726], ["Al", 0.3461, 0.1465, 0.4984], ["O", 0.0211, 0.1152, 0.4645], ["O", 0.7923, 0.3202, 0.6092], ["O", 0.8699, 0.9937, 0.7997], ["O", 0.7662, 0.5064, 0.3164], ["Al", 0.3568, 0.3898, 0.8298], ["O", 0.4414, 0.0701, 0.512], ["O", 0.2707, 0.7352, 0.8132], ["O", 0.5461, 0.732, 0.7976], ["Al", 0.0367, 0.7298, 0.6699], ["O", 0.0646, 0.0784, 0.6799], ["O", 0.687, 0.341, 0.7078], ["O", 0.6403, 0.0737, 0.5592], ["Al", 0.8656, 0.1971, 0.33], ["O", 0.7134, 0.1316, 0.3], ["O", 0.2308, 0.3102, 0.4235], ["Al", 0.0515, 0.1089, 0.8056], ["Al", 0.8867, 0.4777, 0.3429], ["Hf", 0.6192, 0.0891, 0.4876], ["Hf", 0.5722, 0.2915, 0.7813], ["Al", 0.3398, 0.3448, 0.3714], ["Al", 0.0743, 0.2367, 0.6691], ["O", 0.3908, 0.0153, 0.3106], ["O", 0.0288, 0.4872, 0.7593], ["O", 0.994, 0.2666, 0.6129], ["O", 0.9095, 0.5899, 0.7054], ["Al", 0.5251, 0.0436, 0.6091], ["Al", 0.6586, 0.5461, 0.3476], ["O", 0.2482, 0.9598, 0.8593], ["O", 0.2446, 0.104, 0.5522], ["Al", 0.115, 0.5628, 0.4856], ["O", 0.7079, 0.7793, 0.7037], ["O", 0.506, 0.1876, 0.6224], ["O", 0.4878, 0.654, 0.4433], ["O", 0.2301, 0.6676, 0.434], ["O", 0.0167, 0.2446, 0.7972], ["Al", 0.1699, 0.7774, 0.8509], ["Al", 0.2595, 0.0159, 0.3407], ["O", 0.5103, 0.7677, 0.6565], ["Al", 0.3552, 0.3798, 0.7166], ["Al", 0.1514, 0.3947, 0.5867], ["O", 0.7439, 0.8344, 0.4048], ["Al", 0.3003, 0.1096, 0.8193], ["O", 0.373, 0.8867, 0.5902], ["O", 0.8126, 0.2583, 0.4931], ["O", 0.5942, 0.6476, 0.3248], ["O", 0.9069, 0.2143, 0.6991], ["Hf", 0.822, 0.1382, 0.7654], ["Al", 0.8186, 0.1716, 0.6346], ["O", 0.191, 0.8629, 0.5141], ["O", 0.8173, 0.9981, 0.638], ["Al", 0.3598, 0.888, 0.5241], ["Al", 0.1196, 0.2977, 0.4734], ["Al", 0.8842, 0.3072, 0.4324], ["Al", 0.1464, 0.1327, 0.4155], ["Al", 0.1495, 0.8914, 0.4517], ["Al", 0.8008, 0.6798, 0.7114], ["O", 0.5723, 0.1674, 0.4259], ["O", 0.2228, 0.2152, 0.8367], ["O", 0.6673, 0.5501, 0.6737], ["O", 0.4482, 0.7772, 0.2457], ["Al", 0.8598, 0.6443, 0.8177], ["Al", 0.5639, 0.4306, 0.5259], ["Al", 0.713, 0.8279, 0.7724], ["O", 0.428, 0.5302, 0.6821], ["O", 0.9382, 0.8084, 0.6743], ["O", 0.6801, 0.9588, 0.7421], ["Hf", 0.2214, 0.0263, 0.7127], ["O", 0.4794, 0.8874, 0.4777], ["O", 0.9714, 0.3879, 0.3218], ["O", 0.0079, 0.003, 0.3837], ["Hf", 0.4011, 0.6479, 0.3054], ["O", 0.1841, 0.3474, 0.7191], ["Al", 0.9898, 0.0272, 0.3196], ["Hf", 0.8544, 0.4241, 0.5427], ["O", 0.023, 0.1993, 0.3086], ["Al", 0.1829, 0.7148, 0.3774], ["O", 0.2285, 0.0061, 0.6365], ["O", 0.1119, 0.9767, 0.2973], ["O", 0.4501, 0.3146, 0.4798], ["O", 0.4682, 0.2246, 0.8424], ["O", 0.9628, 0.5759, 0.4803], ["O", 0.7954, 0.545, 0.5792], ["O", 0.2291, 0.0655, 0.4507], ["Al", 0.1469, 0.6783, 0.7594], ["O", 0.9811, 0.8937, 0.5814], ["O", 0.2242, 0.3117, 0.6238], ["O", 0.2128, 0.8818, 0.3892], ["O", 0.0043, 0.6312, 0.3746], ["O", 0.2798, 0.4879, 0.8063], ["O", 0.4581, 0.4793, 0.8801], ["O", 0.8011, 0.7258, 0.777], ["Al", 0.1257, 0.3817, 0.3056], ["Al", 0.6576, 0.7044, 0.4539], ["O", 0.0545, 0.4032, 0.4517], ["Al", 0.1255, 0.4051, 0.7704], ["O", 0.7909, 0.8401, 0.4943], ["O", 0.2014, 0.3823, 0.5265], ["O", 0.8114, 0.3984, 0.4028], ["O", 0.2857, 0.648, 0.7307], ["O", 0.5415, 0.8382, 0.3329], ["Hf", 0.6632, 0.3842, 0.6376], ["Hf", 0.5331, 0.9843, 0.2859], ["O", 0.1677, 0.8118, 0.7152], ["Hf", 0.3344, 0.2187, 0.614], ["Al", 0.6613, 0.9163, 0.6758], ["O", 0.6419, 0.0582, 0.6561], ["Al", 0.3894, 0.7146, 0.4642], ["Hf", 0.6148, 0.3489, 0.4284], ["O", 0.6403, 0.5959, 0.5066], ["H", 0.0933, 0.9216, 0.2676], ["H", 0.5951, 0.1222, 0.2044], ["H", 0.1869, 0.5062, 0.2233], ["H", 0.4154, 0.7685, 0.2115], ["H", 0.7676, 0.6132, 0.8997], ["H", 0.0224, 0.6688, 0.9106], ["H", 0.2895, 0.9865, 0.8923], ["H", 0.5061, 0.5749, 0.874]]}, "structure_after_r2scan": {"lattice_angstrom": [[11.46, 0.0, 0.0], [-5.73, 9.924, 0.0], [0.0, 0.0, 26.399]], "sites_fractional": [["Mo", 0.0982, 0.5823, 0.0585], ["Se", 0.764, 0.2488, 0.995], ["Se", 0.7639, 0.2478, 0.1205], ["Mo", 0.264, 0.915, 0.0577], ["Se", 0.93, 0.58, 0.9963], ["Se", 0.9304, 0.582, 0.1213], ["Mo", 0.0982, 0.0828, 0.0575], ["Se", 0.7642, 0.7482, 0.9948], ["Se", 0.7642, 0.7491, 0.1208], ["Mo", 0.2643, 0.4153, 0.0579], ["Se", 0.9314, 0.0829, 0.9945], ["Se", 0.9313, 0.082, 0.1205], ["Mo", 0.4328, 0.749, 0.0591], ["Se", 0.0979, 0.4165, 0.995], ["Se", 0.0978, 0.415, 0.1211], ["Mo", 0.4304, 0.2494, 0.0566], ["Se", 0.0972, 0.915, 0.9947], ["Se", 0.0975, 0.9159, 0.1206], ["Mo", 0.5979, 0.5818, 0.058], ["Se", 0.2639, 0.25, 0.994], ["Se", 0.2649, 0.2486, 0.1204], ["Mo", 0.7648, 0.9153, 0.0574], ["Se", 0.4313, 0.5829, 0.9955], ["Se", 0.4315, 0.5809, 0.1215], ["Mo", 0.597, 0.0811, 0.0576], ["Se", 0.2674, 0.7481, 0.9962], ["Se", 0.265, 0.7497, 0.1215], ["Mo", 0.7631, 0.4146, 0.0584], ["Se", 0.4299, 0.0809, 0.994], ["Se", 0.4299, 0.0833, 0.1195], ["Mo", 0.9306, 0.7485, 0.058], ["Se", 0.5989, 0.4167, 0.9942], ["Se", 0.5958, 0.4139, 0.1207], ["Mo", 0.9311, 0.249, 0.0578], ["Se", 0.597, 0.914, 0.9947], ["Se", 0.6003, 0.9164, 0.1208], ["Al", 0.1659, 0.9426, 0.5775], ["O", 0.2971, 0.7096, 0.5231], ["Al", 0.8729, 0.4699, 0.7404], ["O", 0.2499, 0.5889, 0.6245], ["Al", 0.3678, 0.6506, 0.6749], ["Al", 0.9558, 0.9693, 0.6417], ["O", 0.8659, 0.1895, 0.3956], ["O", 0.3974, 0.1181, 0.7609], ["Al", 0.2285, 0.7039, 0.5863], ["Al", 0.7027, 0.8443, 0.3428], ["O", 0.5194, 0.4054, 0.5888], ["Al", 0.3887, 0.6854, 0.7938], ["Hf", 0.8152, 0.7434, 0.5547], ["Al", 0.9153, 0.9527, 0.4418], ["O", 0.356, 0.2521, 0.691], ["O", 0.1459, 0.047, 0.7785], ["O", 0.2805, 0.1861, 0.3601], ["O", 0.051, 0.7249, 0.8051], ["O", 0.7843, 0.4865, 0.7929], ["O", 0.2743, 0.6928, 0.3318], ["O", 0.8372, 0.9505, 0.3054], ["O", 0.0757, 0.5231, 0.5544], ["Al", 0.9209, 0.6543, 0.4299], ["O", 0.5276, 0.4181, 0.3742], ["O", 0.118, 0.7631, 0.6071], ["O", 0.5568, 0.0457, 0.2135], ["O", 0.3058, 0.4583, 0.3337], ["O", 0.7492, 0.6082, 0.4137], ["O", 0.6966, 0.3987, 0.5028], ["O", 0.1161, 0.7232, 0.9094], ["O", 0.7125, 0.2166, 0.7941], ["O", 0.8558, 0.6684, 0.8813], ["O", 0.2341, 0.5091, 0.2552], ["Al", 0.6039, 0.6668, 0.6593], ["O", 0.9903, 0.8282, 0.4478], ["O", 0.6954, 0.737, 0.6027], ["O", 0.4511, 0.3995, 0.7753], ["Al", 0.3595, 0.1674, 0.499], ["O", 0.0356, 0.1326, 0.4648], ["O", 0.8034, 0.3331, 0.6095], ["O", 0.8805, 0.0056, 0.801], ["O", 0.779, 0.5211, 0.3181], ["Al", 0.3664, 0.4058, 0.8316], ["O", 0.4545, 0.0912, 0.5131], ["O", 0.2834, 0.7525, 0.8159], ["O", 0.5587, 0.7461, 0.7991], ["Al", 0.0564, 0.7569, 0.6689], ["O", 0.0807, 0.101, 0.679], ["O", 0.7185, 0.3546, 0.7082], ["O", 0.6446, 0.0836, 0.5591], ["Al", 0.8796, 0.2137, 0.3309], ["O", 0.7265, 0.1492, 0.3017], ["O", 0.2449, 0.3282, 0.424], ["Al", 0.0617, 0.1253, 0.8075], ["Al", 0.9005, 0.4939, 0.3446], ["Hf", 0.6326, 0.1093, 0.488], ["Hf", 0.5902, 0.2928, 0.7855], ["Al", 0.3547, 0.3635, 0.372], ["Al", 0.0888, 0.2588, 0.6708], ["O", 0.4043, 0.0313, 0.3098], ["O", 0.0452, 0.5077, 0.7575], ["O", 0.0072, 0.2898, 0.6167], ["O", 0.9272, 0.6155, 0.702], ["Al", 0.5368, 0.0593, 0.6106], ["Al", 0.6733, 0.5645, 0.3485], ["O", 0.2597, 0.978, 0.8592], ["O", 0.2573, 0.125, 0.5527], ["Al", 0.1295, 0.5802, 0.4874], ["O", 0.7201, 0.7924, 0.7033], ["O", 0.518, 0.2031, 0.6245], ["O", 0.5033, 0.6734, 0.4451], ["O", 0.2429, 0.6865, 0.4353], ["O", 0.0233, 0.2591, 0.7994], ["Al", 0.1794, 0.795, 0.8522], ["Al", 0.2749, 0.0346, 0.3404], ["O", 0.5246, 0.7829, 0.6559], ["Al", 0.3685, 0.3974, 0.7192], ["Al", 0.1615, 0.4183, 0.5876], ["O", 0.7587, 0.8522, 0.4054], ["Al", 0.3123, 0.1294, 0.8198], ["O", 0.3836, 0.8991, 0.5907], ["O", 0.8273, 0.2743, 0.4943], ["O", 0.6089, 0.6659, 0.3257], ["O", 0.914, 0.2309, 0.7031], ["Hf", 0.8251, 0.1453, 0.7692], ["Al", 0.832, 0.1906, 0.6387], ["O", 0.2071, 0.8842, 0.5145], ["O", 0.8316, 0.0172, 0.6387], ["Al", 0.3763, 0.91, 0.524], ["Al", 0.1345, 0.3153, 0.4744], ["Al", 0.8993, 0.3237, 0.4335], ["Al", 0.161, 0.1508, 0.4154], ["Al", 0.1657, 0.9111, 0.4518], ["Al", 0.816, 0.7002, 0.7099], ["O", 0.5821, 0.1851, 0.426], ["O", 0.2315, 0.2308, 0.8385], ["O", 0.6804, 0.5627, 0.6749], ["O", 0.4616, 0.7945, 0.2464], ["Al", 0.8725, 0.6554, 0.8169], ["Al", 0.5796, 0.4471, 0.5272], ["Al", 0.7243, 0.8393, 0.7729], ["O", 0.441, 0.5466, 0.6837], ["O", 0.9555, 0.8329, 0.6746], ["O", 0.6918, 0.9688, 0.7418], ["Hf", 0.237, 0.0473, 0.7133], ["O", 0.4922, 0.9075, 0.4768], ["O", 0.9856, 0.405, 0.3231], ["O", 0.0233, 0.02, 0.3837], ["Hf", 0.4148, 0.6653, 0.3058], ["O", 0.1964, 0.3654, 0.7213], ["Al", 0.0043, 0.0445, 0.3195], ["Hf", 0.8696, 0.4404, 0.5438], ["O", 0.0375, 0.2172, 0.3094], ["Al", 0.1971, 0.7331, 0.3782], ["O", 0.2409, 0.0245, 0.6368], ["O", 0.1277, 0.9964, 0.2973], ["O", 0.4649, 0.3349, 0.4806], ["O", 0.4788, 0.2399, 0.8446], ["O", 0.9761, 0.593, 0.482], ["O", 0.8068, 0.5587, 0.5799], ["O", 0.2438, 0.0847, 0.4513], ["Al", 0.1671, 0.7009, 0.76], ["O", 0.9944, 0.913, 0.5812], ["O", 0.2373, 0.3346, 0.6245], ["O", 0.2267, 0.9004, 0.3891], ["O", 0.0182, 0.6479, 0.3761], ["O", 0.2876, 0.5046, 0.8086], ["O", 0.4656, 0.4924, 0.8827], ["O", 0.8124, 0.7358, 0.7761], ["Al", 0.1398, 0.3996, 0.3061], ["Al", 0.673, 0.7222, 0.4548], ["O", 0.0692, 0.4212, 0.4527], ["Al", 0.1341, 0.4187, 0.7726], ["O", 0.8062, 0.857, 0.4949], ["O", 0.2129, 0.3985, 0.5281], ["O", 0.826, 0.4147, 0.4046], ["O", 0.3046, 0.6714, 0.7324], ["O", 0.5549, 0.8559, 0.3337], ["Hf", 0.6769, 0.3969, 0.6393], ["Hf", 0.5483, 0.0017, 0.2857], ["O", 0.1853, 0.8321, 0.7151], ["Hf", 0.3446, 0.2401, 0.6148], ["Al", 0.6751, 0.9308, 0.6754], ["O", 0.6536, 0.0726, 0.657], ["Al", 0.4033, 0.7336, 0.4648], ["Hf", 0.6291, 0.3673, 0.4292], ["O", 0.6582, 0.6118, 0.5068], ["H", 0.1209, 0.9565, 0.2646], ["H", 0.6169, 0.1363, 0.2022], ["H", 0.1982, 0.5327, 0.2266], ["H", 0.4347, 0.7896, 0.2116], ["H", 0.7681, 0.618, 0.8964], ["H", 0.0192, 0.6879, 0.9095], ["H", 0.3065, 0.0064, 0.8914], ["H", 0.5129, 0.5884, 0.8779]]}, "definitions": "The barrier for holes is the channel's valence edge less the insulator's, and that for electrons is the insulator's conduction edge less the channel's. By our own rule, the glass's valence edge passes over one filled level for every 20 anions, which in oxides usually puts it 0.2 to 0.7 eV under the highest, and with nitrogen can put it further. Its conduction edge passes over up to as many empty levels that are spread over fewer than ten atoms.", "run_times": ["r²SCAN and HSE06 on the channel in our DFT code, 2 runs (3 to 12 atoms): 10 to 58 s each on 16 vCPUs (AMD EPYC).", "melt, quench and vibrations of the glass with PET-MAD, 6 runs (117 atoms): 940 to 1,363 s each on 4 vCPUs (Intel Xeon).", "r²SCAN relaxation of the glass in our DFT code, 6 runs (117 atoms): 84 to 136 s each on 16 vCPUs (AMD EPYC).", "levels of the glass in our DFT code, once with HSE06 and twice with dielectric-dependent PBE0, 6 runs (117 atoms): 218 to 411 s each on 16 vCPUs (AMD EPYC).", "melt and quench of the film with PET-MAD, 16 runs (155 atoms): 2,540 to 5,944 s each on 4 vCPUs (AMD EPYC).", "relaxation of the sheet on the film with PET-MAD and D3, 16 runs (191 atoms): 430 to 1,486 s each on 4 vCPUs (AMD EPYC, Intel Xeon).", "r²SCAN+rVV10 relaxation of the stack in our DFT code, 16 runs (191 atoms): 97 to 291 s each on 16 vCPUs (AMD EPYC)."]}